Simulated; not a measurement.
{"formula": "Hf3NiAl3Ge2", "space_group": "P-62m", "property": "plasma frequency and Fermi velocity", "method": {"name": "r²SCAN", "program": "The DFT code and BoltzTraP2 26.3.1", "known_error": "In our tests on 28 metals, its plasma frequencies missed the measured ones by 13% in the median and were mostly too high, most of all in the magnets Fe and FeSn, at 1.7 and 2.6 times the measured."}, "notes": ["BoltzTraP2 interpolated the bands from 126 irreducible k-points. The sums over the Fermi surface are at 300 K, without spin–orbit coupling. The plasma frequency is Drude's, unscreened. All electrons are taken to have one mean free path λ, which isn't calculated. Correlations that make electrons heavier are left out."], "values": {"plasma_frequency_eV": 2.89, "rms_fermi_velocity_1e5_m_per_s": 3.75, "resistivity_times_mean_free_path_1e-16_ohm_m2": 24.1, "lowest_plasma_frequency_eV": 1.84, "highest_plasma_frequency_eV": 3.3, "resistivity_times_mean_free_path_along_best_axis_1e-16_ohm_m2": 19.0, "resistivity_times_mean_free_path_along_worst_axis_1e-16_ohm_m2": 51.9}, "structure": {"cell": {"a": 6.706, "c": 3.8}, "sites": [["Hf", "3f", 0.3915, 0, 0], ["Ni", "1a", 0, 0, 0], ["Al", "3g", 0.765, 0, 0.5], ["Ge", "2d", "1/3", "2/3", 0.5]], "relaxed_in": "r²SCAN", "starting_structure": "a calculated one from the Alexandria database"}, "ground_state": {"method": "r²SCAN", "program": "dft", "energy_above_hull_meV_per_atom": 38, "magnetic_order": "none"}, "notes_on_the_results": {"notes": ["The plasma frequency is 3.30 eV in the ab plane and 1.84 along c, with a root mean square of 2.89. On their own k-mesh, these sums have 0.37 states per eV and atom at the Fermi level.", "The resistivity times λ is 19.0 × 10⁻¹⁶ Ω m² in the ab plane and 51.9 along c, with a harmonic mean of 24.1."]}, "run_times": {"this_property": ["r²SCAN single point with band energies, 2 runs (9 atoms, 396 k-points): 25 s (bands at 56 k-points) and 33 s (bands at 126 k-points) on 4 vCPUs (AMD EPYC).", "r²SCAN single point with band energies (9 atoms, 396 k-points, bands at 320 k-points): 19 s on 16 vCPUs (AMD EPYC).", "BoltzTraP2, band interpolation and Boltzmann transport, 2 runs (9 atoms, 4 bands): 3 s (56 irreducible k-points) and 3 s (126 irreducible k-points) on 4 vCPUs (Intel Xeon).", "Together these used 9.3 vCPU-minutes."]}}